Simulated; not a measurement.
{"formula": "CuPtS2", "space_group": "Pmna", "property": "electric field gradients and quadrupole couplings", "method": {"name": "r²SCAN", "program": "dft", "known_error": "In our tests on 74 crystals, 83 quadrupole couplings of various elements lay typically 10% from the measured ones, and within 25% four times in five, though small ones can be far off."}, "notes": ["The gradients are for atoms at rest. Vzz is the tensor's principal value of largest size. A coupling is the size of eQVzz/h, for the isotope's tabulated quadrupole moment Q (Stone, IAEA, INDC(NDS)-0833, 2021).", "Spin–orbit coupling is left out, which can move the gradients at and beside Pt. In our tests it moved some heavy elements' by next to nothing, and Bi's in Bi₂Se₃ by over half."], "caution": "Some of these results are doubtful; see the notes after them.", "structure": {"cell": {"a": 6.089, "b": 4.822, "c": 4.979}, "sites": [["Cu", "2a", 0, 0, 0], ["Pt", "2c", 0.5, 0.5, 0], ["S", "4g", 0.25, 0.2448, 0.25]], "relaxed_in": "r²SCAN", "starting_structure": "a calculated one, made by putting other elements into a structure from the Materials Project or the Crystallography Open Database and relaxing it with the learned potential PET-OMat"}, "values": {"sites": {"Cu": {"Vzz_1e21_V_per_m2": 2.53, "asymmetry": 0.29, "Vzz_axis": "at 79° to its shortest bond (to S)", "isotope": "63Cu", "quadrupole_coupling_size_MHz": 13.4, "highest_NQR_line_MHz": 6.81}, "Pt": {"Vzz_1e21_V_per_m2": null}, "S": {"Vzz_1e21_V_per_m2": 4.43, "asymmetry": 0.36, "isotope": "33S", "quadrupole_coupling_size_MHz": 7.44, "highest_NQR_line_MHz": 3.8}}}, "ground_state": {"method": "r²SCAN", "program": "dft", "energy_above_hull_meV_per_atom": 34, "magnetic_order": "none"}, "notes_on_the_results": {"notes": ["In 10²¹ V/m², Vzz comes out as +21.5 (asymmetry 0.30) at Pt. That isn't given as a value, since it's what is left of large parts that cancel, on which our codes have disagreed.", "By Löwdin's projections, Cu's d orbitals hold 9.61 electrons, and dxy + dx²−y² − (dxz + dyz)/2 − dz² is −0.23, with z along the axis of Vzz. These counts move charge from anions to cations, so they compare only between sites with like neighbours, and to about 0.03 electron. A positive imbalance makes Vzz more positive, but uneven p orbitals, which aren't counted, often outweigh it.", "At S, a coarser mesh of k-points may change the gradient by up to a quarter, or by 0.04 × 10²¹ V/m² where it is small."]}, "run_times": {"this_property": ["r²SCAN single point with electric field gradients, 2 runs (8 atoms): 11 s (1,296 k-points) and 20 s (2,772 k-points) on 16 vCPUs (AMD EPYC).", "r²SCAN single point (8 atoms, 588 k-points): 23 s on 4 vCPUs (AMD EPYC).", "Together these used 9.8 vCPU-minutes."]}}